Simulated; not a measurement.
{"formula": "Ta3MoSe2S6", "space_group": "Imm2", "property": "magnetic moments under pressure", "method": {"name": "r²SCAN+rVV10, from cells of slightly less and more volume with the shape and atoms relaxed, at 0 K", "program": "dft", "known_error": "In our tests of r²SCAN on three strongly magnetic metals, the net moment's fall with pressure was within 12% of the measured one in two of them, but three times too small in YFe₂, and in 29 crystals whose d ln m/d ln V was 1 or more, another meta-GGA found no magnetic order in half, and typically differed by a factor of two in the rest."}, "notes": ["Its molecules, chains or layers are only weakly bound to one another, so the modulus, and any slope per GPa, is rough.", "The values leave out spin–orbit coupling.", "The remaining notes are on the crystal's structure and ground state.", "The magnetic orders were compared without spin–orbit coupling, which is strong on Ta, and can change which is lowest.", "r²SCAN+rVV10 can give a metal moments that are too large, or that the real one lacks, and can choose the wrong order."], "values": {"log_moment_slope_with_log_volume": 0.17, "hydrostatic_bulk_modulus_GPa": 36.3}, "structure": {"cell": {"a": 3.326, "b": 24.745, "c": 5.762}, "sites": [["Ta", "2a", 0, 0, 0], ["Ta", "4d", 0, 0.2502, 0.0147], ["Mo", "2b", 0, 0.5, 0.0236], ["Se", "4d", 0, 0.0661, 0.3492], ["S", "4d", 0, 0.187, 0.6837], ["S", "4d", 0, 0.3128, 0.6825], ["S", "4d", 0, 0.4372, 0.3449]], "relaxed_in": "r²SCAN+rVV10", "starting_structure": "a calculated one, made by putting other elements into a structure from the Materials Project or the Crystallography Open Database and relaxing it with the learned potential PET-OMat"}, "ground_state": {"method": "r²SCAN+rVV10", "program": "dft", "energy_above_hull_meV_per_atom": 0, "magnetic_order": "antiferromagnetic"}, "notes_on_the_results": {"notes": ["With 2% less and more volume (steps of 0.02 in ln V), and the shape and atoms relaxed, in the same magnetic order, the pressure changes by +0.81 and −0.64 GPa, which is a bulk modulus of 36.3 GPa. Each 1% of volume changes a by 0.11%, b by 0.79% and c by 0.10%.", "The integral of the spin density's size, which is 0.11 μB per atom, changes by −0.63% when squeezed and by +0.03% when stretched, so d ln m/d ln V is 0.17."]}, "run_times": {"this_property": ["r²SCAN+rVV10 relaxation in a fixed cell, 7 runs (24 atoms, 225 k-points, spin-polarised): from 91 s (1 step) to 5.0 min (6 steps) on 16 vCPUs (AMD EPYC), summing to 22 min."]}}